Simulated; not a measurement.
{"series": "Ni(tmeda)Cl2* + Al(CH3)2* → Ni(tmeda)Cl* + Al(CH3)2Cl* (tmeda is tetramethylethylenediamine, C6H16N2), on the clean faces of conductors", "what_changes": "the face", "about": "These values are gathered from the members' own records, and the series may have further members that aren't given here. A pair of members is compared in the methods that have both. The methods disagree on it if two put it in opposite orders, each by more than any stated margin, and it's otherwise too close to tell if one is within that margin. Signs are counted likewise. A percentage is null where the mean size is within the margin. Agreement between methods doesn't show that they're right.", "quantities": [{"quantity": "the reaction's energy, in eV", "methods_and_checks": ["Plane-wave PAW DFT. rev-vdW-DF2 made the structures and vibrations, from starts that learned potentials proposed, and r²SCAN+rVV10, optB88-vdW and RPBE are single points on those structures. optB88-vdW is close kin to rev-vdW-DF2, so their agreement shows little, and RPBE has no dispersion, so it binds large fragments too weakly. A star marks what is adsorbed. Each fragment is alone in its cell on a clean face, where a film that grows is crowded and rough. Energies are electronic, with no zero-point energy unless they say so. Against 9 binding energies of H, O and small molecules on Ru, Rh and Ir, derived from measurements, the mean absolute error was 0.33 eV (29% of the mean size) in rev-vdW-DF2, 0.49 (43%) in r²SCAN+rVV10, 0.33 (29%) in optB88-vdW and 0.29 (25%) in RPBE. In rev-vdW-DF2, all of them were too strong. RPBE's error is mostly that of NH₃ and two alkanes, which it binds too weakly or not at all. In rev-vdW-DF2, 7 differences between them of over 0.2 eV (0.61 on average) were 25% off, and 100% had the right sign. So rev-vdW-DF2 missed our pass mark (0.2 eV and 25%, with differences under 50% off and 85% right in sign). Trends between faces are barely tested. No measured case had a halogen, a precursor or a large ligand, or was on Mo or a compound. In all 26 whole reactions that were checked against tabulated enthalpies (of metal halides, carbonyls and RuO₄), all four methods put the way from the gaseous precursor to the film too far uphill, by a mean 1.6 to 1.9 eV a molecule (47% to 57% of the mean size). Their spread doesn't show this error, and how it's shared among the steps is unknown."], "members": [{"member": "Ni(111)", "note": "Ni(tmeda)Cl2* is taken as it lands from the gas, with no full bond from its Ni to the slab. A form with one may be much lower, and may be the one in which it lands on another face. Al(CH3)2Cl* has a pose 0.14 eV lower in rev-vdW-DF2 that counts as broken, though its Al–C distance is only 2.81 Å, so its energy depends on where a bond is taken to end.", "rev-vdW-DF2": -0.92, "r²SCAN+rVV10": -0.9, "optB88-vdW": -0.88, "RPBE": -0.72}, {"member": "NiAl(100)", "rev-vdW-DF2": -0.14, "r²SCAN+rVV10": -0.07, "optB88-vdW": -0.16, "RPBE": -0.15}, {"member": "NiAl(110)", "note": "Ni(tmeda)Cl2* is taken as it lands from the gas, with no full bond from its Ni to the slab. A form with one may be much lower, and may be the one in which it lands on another face.", "rev-vdW-DF2": -1.15, "r²SCAN+rVV10": -0.75, "optB88-vdW": -1.15, "RPBE": -0.81}, {"member": "Ni₂Al₃(10-11)", "rev-vdW-DF2": -0.54, "r²SCAN+rVV10": -0.47, "optB88-vdW": -0.58, "RPBE": -0.69}], "agreement": {"margin": 0.05, "all methods but RPBE": {"on_each_member's_sign": {"agree": 4, "disagree": 0}, "on_each_pair's_order": {"agree": 5, "disagree": 1}}, "all methods": {"on_each_member's_sign": {"agree": 4, "disagree": 0}, "on_each_pair's_order": {"agree": 4, "disagree": 1, "too_close_to_tell": 1}}, "r²SCAN+rVV10 against rev-vdW-DF2": {"on_each_member's_sign": {"agree": 4, "disagree": 0}, "on_each_pair's_order": {"agree": 5, "disagree": 1}, "mean_difference": 0.14, "mean_absolute_difference_as_percent_of_the_mean_size": 20.4, "mean_absolute_difference_in_changes_between_members_as_percent_of_their_mean_size": 33.4}, "optB88-vdW against rev-vdW-DF2": {"on_each_member's_sign": {"agree": 4, "disagree": 0}, "on_each_pair's_order": {"agree": 6, "disagree": 0}, "mean_difference": -0.005, "mean_absolute_difference_as_percent_of_the_mean_size": 3.6, "mean_absolute_difference_in_changes_between_members_as_percent_of_their_mean_size": 7.6}, "RPBE against rev-vdW-DF2": {"on_each_member's_sign": {"agree": 4, "disagree": 0}, "on_each_pair's_order": {"agree": 5, "disagree": 0, "too_close_to_tell": 1}, "mean_difference": 0.095, "mean_absolute_difference_as_percent_of_the_mean_size": 25.5, "mean_absolute_difference_in_changes_between_members_as_percent_of_their_mean_size": 49.3}}}, {"quantity": "the barrier, as the rise from the reactants to the highest of them, the top and the products, in eV", "methods_and_checks": ["Plane-wave PAW DFT. rev-vdW-DF2 made the structures and vibrations, from starts that learned potentials proposed, and r²SCAN+rVV10, optB88-vdW and RPBE are single points on those structures. optB88-vdW is close kin to rev-vdW-DF2, so their agreement shows little, and RPBE has no dispersion, so it binds large fragments too weakly. A star marks what is adsorbed. Each fragment is alone in its cell on a clean face, where a film that grows is crowded and rough. Energies are electronic, with no zero-point energy unless they say so. Against 15 barriers of small molecules on Ru, Rh, Ir and NiAl, derived from measurements (three are those of functionals that match molecular beams, one of them RPBE), the mean absolute error was 0.41 eV (46% of the mean size) in rev-vdW-DF2, 0.50 (55%) in r²SCAN+rVV10, 0.35 (39%) in optB88-vdW and 0.16 (18%) in RPBE. On average rev-vdW-DF2 put the 7 from the gas 0.56 eV (77%) too low, the 5 splittings on the surface 0.29 eV (31%) too low and the 3 recombinations 0.28 eV (22%) too high. In rev-vdW-DF2, 29 differences between them of over 0.2 eV (0.87 on average) were 58% off, and 86% had the right sign. So rev-vdW-DF2 missed our pass mark (0.2 eV and 25%, with differences under 50% off and 85% right in sign). RPBE met it. Trends between faces are barely tested. No measured case had a halogen, a precursor or a large ligand, or was on Mo or a silicide. In all 26 whole reactions that were checked against tabulated enthalpies (of metal halides, carbonyls and RuO₄), all four methods put the way from the gaseous precursor to the film too far uphill, by a mean 1.6 to 1.9 eV a molecule (47% to 57% of the mean size). Their spread doesn't show this error, and how it's shared among the steps is unknown."], "members": [{"member": "Ni(111)", "note": "On the lowest proposed path DFT couldn't converge this step's saddle, so the barrier is only an estimate, which may be too high or too low. Ni(tmeda)Cl2* is taken as it lands from the gas, with no full bond from its Ni to the slab. A form with one may be much lower, and may be the one in which it lands on another face. Al(CH3)2Cl* has a pose 0.14 eV lower in rev-vdW-DF2 that counts as broken, though its Al–C distance is only 2.81 Å, so its energy depends on where a bond is taken to end. ", "rev-vdW-DF2": 0.0, "r²SCAN+rVV10": 0.0, "optB88-vdW": 0.0, "RPBE": 0.02}, {"member": "NiAl(100)", "note": "On the lowest proposed path DFT couldn't converge this step's saddle, so the barrier is only an estimate, which may be too high or too low. ", "rev-vdW-DF2": 0.21, "r²SCAN+rVV10": 0.26, "optB88-vdW": 0.19, "RPBE": 0.44}, {"member": "NiAl(110)", "note": "On the lowest proposed path DFT couldn't converge this step's saddle, so the barrier is only an estimate, which may be too high or too low. Further bonds part past its top. Ni(tmeda)Cl2* is taken as it lands from the gas, with no full bond from its Ni to the slab. A form with one may be much lower, and may be the one in which it lands on another face.", "rev-vdW-DF2": 0.03, "r²SCAN+rVV10": 0.04, "optB88-vdW": 0.0, "RPBE": 0.35}, {"member": "Ni₂Al₃(10-11)", "r²SCAN+rVV10": 1.49, "optB88-vdW": 1.35, "RPBE": 1.25}]}]}